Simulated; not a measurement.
{"material": "amorphous Ta₆₈Si₃₂ oxide", "family": "amorphous high-κ oxides", "design": {"base": "Ta", "second": "Si", "second_percent": 32, "third": null, "third_percent": 0, "fourth": null, "fourth_percent": 0, "nitrogen": 0}, "nominal_atomic_percent": {"O": 70.06, "Si": 9.58, "Ta": 20.36}, "method": "One cell of this glass, which learned potentials quenched from the melt and DFT then relaxed. One cell's values scatter about the glass's. Springs kept the hot anions from pairing. So fast a quench leaves more disorder than a real glass has, and the composition may really crystallise or unmix. VASP then calculated the cells in r²SCAN+rVV10 at one k-point, without spin. A cell counts as relaxed if no force is over 0.15 eV/Å. A learned potential proposes how the ions follow a strain or a field, and directions in which it slides are pinned. That can leave one cell's modulus a fifth too high. The moduli are Voigt's averages, an upper bound. Neighbours are counted within 1.32 times the cation's usual distance to its three nearest anions, and their means are over the cations. The mean bond length averages each kind of bond's median. The formation energy is from the elements' crystals and molecules, whose runs had their own cutoff and k-meshes, with no correction. The electrons' responses are plain r²SCAN's. The spectrum is of independent electrons on a finer mesh, with the empty bands raised by HSE06's shift. Tauc's line is fitted where α is 30,000 to 200,000 per cm, and no gap is given where it ends well below the cells' lowest transitions. The index is at 633 nm, from ε∞ in a finite field, with that spectrum's dispersion.", "check_against_measurements": {"summary": "Against measurements on dense films and bulk glasses of oxides and oxynitrides, this method's mean error, and its root-mean-square error in a change, were: density 1% low and 5% (45 cases); Young's modulus 18% low and 21% (29 cases); index 1% high and 3% (34 cases); dielectric constant κ 3% low and 37% (76 cases); Tauc gap 13% low and 23% (31 cases, and 1 with no value). Over amorphous materials of all sorts, they were 1% high and 2% for 50 bond lengths, and 1% high and 13% for 53 coordination numbers. No formation energy or thermal conductivity was compared.", "properties": {"density": {"bar": "met", "least_change_taken_as_resolved": "12%"}, "Young's modulus": {"bar": "missed, with an error in a change of 21% (23% among films), against a bar of 11% and 64% for predicting no change", "least_change_taken_as_resolved": "26%"}, "refractive index": {"bar": "missed, with an error in a change of 4.1% among films, against a bar of 3.5% and 19% for predicting no change", "least_change_taken_as_resolved": "7%"}, "dielectric constant κ": {"bar": "missed, with an error in a change of 37% (45% among films), against a bar of 15% and 90% for predicting no change", "least_change_taken_as_resolved": "57%"}, "Tauc gap": {"bar": "missed, with an error in a change of 23%, against a bar of 9% and 39% for predicting no change", "least_change_taken_as_resolved": "26%"}, "mean bond length": {"bar": "missed, with an error in a change of 2.7% among films, against a bar of 2% and 22% for predicting no change", "least_change_taken_as_resolved": "4%"}, "mean coordination number": {"bar": "missed, with an error in a change of 13% (15% among films), against a bar of 10% and 69% for predicting no change", "least_change_taken_as_resolved": "17%"}}}, "atoms_in_the_cell": {"O": 70, "Si": 10, "Ta": 20}, "density_g_per_cm3": 5.39, "youngs_modulus_gpa": 69.969, "mean_coordination": 5.0, "mean_bond_length_angstrom": 1.858, "formation_energy_ev_per_atom": -2.974, "static_dielectric_constant": 11.258, "refractive_index": 1.834, "tauc_gap_ev": 4.963, "bulk_modulus_gpa": 43.416, "shear_modulus_gpa": 28.411, "electronic_dielectric_constant": 3.25, "hse06_gap_between_levels_at_gamma_ev": 4.84, "failures": [], "structure_from_the_learned_potential": {"cubic_cell_side_angstrom": 11.59, "positions_angstrom": {"O": [[8.638, 2.951, 5.55], [9.418, 8.364, 11.12], [2.481, 9.689, 7.239], [9.064, 9.969, 8.262], [11.317, 8.41, 7.024], [7.188, 8.404, 9.609], [3.919, 1.53, 4.231], [11.12, 6.146, 3.978], [1.626, 6.333, 5.872], [2.919, 8.424, 0.596], [0.79, 11.347, 3.85], [10.965, 2.622, 6.682], [3.83, 8.092, 5.921], [10.158, 1.005, 4.601], [2.318, 6.097, 10.977], [1.416, 0.431, 11.492], [6.068, 11.268, 4.449], [8.92, 7.675, 6.204], [8.954, 3.565, 0.232], [1.669, 4.676, 3.495], [5.596, 9.926, 7.308], [8.088, 5.962, 10.875], [1.112, 3.177, 11.548], [5.53, 9.087, 1.495], [8.078, 10.281, 5.875], [8.084, 9.71, 2.823], [3.847, 2.78, 0.366], [5.79, 4.603, 9.675], [0.533, 9.298, 0.134], [10.855, 2.422, 9.616], [0.735, 4.661, 8.411], [1.221, 8.465, 4.623], [10.359, 4.813, 10.031], [2.396, 7.37, 8.118], [4.986, 10.812, 11.204], [6.493, 4.261, 0.609], [6.353, 3.503, 7.027], [0.373, 7.156, 9.927], [8.703, 3.151, 8.194], [11.028, 3.363, 4.206], [7.582, 10.841, 11.104], [11.154, 4.294, 1.815], [3.337, 7.201, 3.562], [7.501, 1.103, 7.024], [10.989, 6.5, 0.458], [2.361, 0.575, 5.758], [6.384, 1.576, 11.253], [7.521, 6.1, 7.95], [3.546, 2.948, 6.638], [4.675, 2.351, 9.343], [5.339, 7.233, 10.993], [1.267, 2.346, 2.477], [9.57, 7.342, 8.655], [9.911, 8.009, 2.411], [2.947, 0.481, 2.037], [3.478, 4.901, 8.545], [3.907, 9.169, 9.624], [3.523, 9.948, 3.94], [10.221, 10.832, 10.372], [4.919, 0.826, 6.608], [10.663, 1.369, 0.554], [10.339, 10.578, 1.752], [11.004, 10.868, 6.316], [6.29, 0.002, 1.765], [9.928, 5.263, 7.157], [0.991, 7.048, 2.076], [8.631, 5.548, 1.876], [5.647, 8.596, 4.062], [5.096, 7.169, 8.265], [10.224, 9.895, 4.259]], "Si": [[7.791, 2.705, 6.946], [8.964, 6.537, 7.349], [11.047, 11.258, 4.756], [10.181, 2.491, 5.25], [3.678, 1.521, 5.853], [4.075, 8.4, 4.362], [8.025, 4.856, 0.517], [6.277, 0.004, 0.153], [9.682, 9.53, 2.769], [0.489, 3.672, 3.026]], "Ta": [[2.683, 0.041, 3.861], [4.706, 3.584, 7.999], [9.649, 9.469, 6.584], [10.759, 3.041, 11.381], [10.401, 6.195, 2.286], [6.299, 10.046, 2.948], [10.577, 3.718, 8.176], [10.097, 6.662, 10.306], [11.314, 11.058, 0.191], [8.561, 9.616, 10.07], [4.104, 8.839, 7.8], [1.945, 5.876, 9.123], [1.556, 6.54, 4.006], [5.44, 3.157, 11.05], [1.235, 7.523, 0.256], [6.465, 11.28, 6.272], [6.39, 6.594, 9.446], [4.546, 8.883, 11.443], [2.183, 1.859, 0.864], [1.456, 8.226, 6.463]]}}, "structure_relaxed_by_dft": {"cubic_cell_side_angstrom": 11.564, "positions_angstrom": {"O": [[8.615, 2.953, 5.53], [9.4, 8.347, 11.108], [2.465, 9.697, 7.234], [9.012, 9.953, 8.221], [11.284, 8.397, 7.029], [7.175, 8.376, 9.599], [3.901, 1.545, 4.213], [11.096, 6.127, 3.995], [1.639, 6.328, 5.882], [2.904, 8.405, 0.631], [0.797, 11.301, 3.83], [10.942, 2.594, 6.659], [3.809, 8.088, 5.916], [10.131, 0.996, 4.577], [2.331, 6.078, 10.96], [1.426, 0.418, 11.441], [6.018, 11.256, 4.454], [8.912, 7.657, 6.164], [8.923, 3.559, 0.242], [1.676, 4.651, 3.494], [5.589, 9.911, 7.332], [8.07, 5.952, 10.85], [1.112, 3.17, 11.519], [5.526, 9.05, 1.51], [8.05, 10.266, 5.835], [8.068, 9.702, 2.813], [3.836, 2.787, 0.372], [5.788, 4.601, 9.635], [0.522, 9.26, 0.134], [10.85, 2.4, 9.591], [0.735, 4.642, 8.396], [1.2, 8.442, 4.603], [10.324, 4.785, 10.01], [2.398, 7.379, 8.101], [4.967, 10.79, 11.192], [6.46, 4.271, 0.615], [6.338, 3.508, 6.984], [0.373, 7.134, 9.913], [8.68, 3.158, 8.186], [10.998, 3.352, 4.183], [7.568, 10.819, 11.086], [11.137, 4.285, 1.802], [3.34, 7.171, 3.558], [7.488, 1.109, 7.018], [10.962, 6.475, 0.446], [2.353, 0.563, 5.737], [6.371, 1.576, 11.231], [7.504, 6.102, 7.917], [3.506, 2.964, 6.614], [4.666, 2.363, 9.309], [5.311, 7.203, 10.964], [1.259, 2.311, 2.47], [9.559, 7.33, 8.631], [9.903, 7.998, 2.398], [2.958, 0.463, 2.01], [3.459, 4.905, 8.537], [3.883, 9.143, 9.624], [3.555, 9.908, 3.905], [10.215, 10.799, 10.321], [4.9, 0.847, 6.603], [10.639, 1.362, 0.552], [10.333, 10.57, 1.754], [10.993, 10.847, 6.306], [6.275, 0.007, 1.779], [9.919, 5.25, 7.135], [0.967, 6.994, 2.089], [8.608, 5.55, 1.88], [5.674, 8.545, 4.08], [5.074, 7.152, 8.24], [10.204, 9.868, 4.257]], "Si": [[7.774, 2.714, 6.93], [8.954, 6.524, 7.317], [11.032, 11.234, 4.743], [10.154, 2.482, 5.228], [3.656, 1.534, 5.837], [4.093, 8.369, 4.354], [7.991, 4.849, 0.535], [6.263, 0.008, 0.165], [9.663, 9.518, 2.757], [0.497, 3.647, 3.012]], "Ta": [[2.689, 0.03, 3.836], [4.693, 3.599, 7.96], [9.62, 9.452, 6.543], [10.732, 3.041, 11.358], [10.39, 6.179, 2.294], [6.28, 10.028, 2.964], [10.562, 3.693, 8.16], [10.043, 6.64, 10.292], [11.302, 11.032, 0.178], [8.555, 9.603, 10.044], [4.092, 8.821, 7.8], [1.928, 5.881, 9.106], [1.563, 6.513, 4.012], [5.423, 3.155, 11.018], [1.231, 7.488, 0.26], [6.441, 11.264, 6.274], [6.378, 6.578, 9.425], [4.533, 8.858, 11.442], [2.187, 1.848, 0.851], [1.451, 8.235, 6.454]]}}, "run_times": ["melt and quench on the learned potential PET-MAD-S 1.6 (with VASP's single points, to correct its pressure), 6 runs (97 to 100 atoms): 3,244 to 8,329 s each on 4 vCPUs (AMD EPYC, Intel Xeon).", "r²SCAN+rVV10 relaxation in VASP, 6 runs (97 to 100 atoms): 412 to 1,150 s each on 16 vCPUs (AMD EPYC, Intel Xeon).", "r²SCAN response to a field in VASP, 4 runs (97 to 100 atoms): 1,161 to 3,184 s each on 16 vCPUs (AMD EPYC, Intel Xeon).", "r²SCAN+rVV10 force constants in VASP, 4 runs (97 to 100 atoms): 701 to 1,017 s each on 16 vCPUs (AMD EPYC).", "r²SCAN+rVV10 elastic constants in VASP, 6 runs (97 to 100 atoms): 760 to 1,826 s each on 16 vCPUs (AMD EPYC, Intel Xeon).", "HSE06 levels in VASP, 4 runs (97 to 100 atoms): 197 to 469 s each on 16 vCPUs (AMD EPYC, Intel Xeon).", "r²SCAN optical spectrum in VASP, 4 runs (97 to 100 atoms): 427 to 904 s each on 16 vCPUs (AMD EPYC, Intel Xeon).", "r²SCAN response to a field in VASP (again, by damped steps, as the Born charges had missed their sum rule) (97 atoms): 2,584 s on 16 vCPUs (AMD EPYC)."]}